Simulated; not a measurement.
{"formula": "NaYTiO4", "space_group": "Pbcm", "property": "elastic stiffness", "method": {"name": "r²SCAN, from the stresses under strains of about 1% with the atoms relaxed, at 0 K", "program": "dft", "known_error": "In our tests of r²SCAN on semiconductors and insulators without moments, the bulk modulus was typically 6% from the measured one (167 crystals), and the shear modulus 4%, mostly too high (57)."}, "notes": ["The constants are the independent ones, in Voigt's notation, with x along a and y in the plane of a and b.", "The first three moduli are a polycrystal's, as Hill's means of Reuss's and Voigt's bounds, and they give the sound speeds and the Debye temperature. The hydrostatic bulk modulus is a single crystal's, in the limit of zero pressure. The minimum conductivity is Cahill's estimate of what vibrations alone would carry in the same solid fully disordered, at high temperature, and isn't the crystal's.", "An elastically stable crystal can still have unstable vibrations.", "The remaining notes are on the crystal's structure and ground state.", "The gap in r²SCAN is typically 20 to 30% too narrow, by our tests."], "structure": {"cell": {"a": 12.363, "b": 5.375, "c": 5.243}, "sites": [["Na", "4d", 0.0865, 0.0033, 0.25], ["Y", "4d", 0.3937, 0.0248, 0.25], ["Ti", "4d", 0.2366, 0.5089, 0.25], ["O", "4c", 0.2566, 0.25, 0], ["O", "4c", 0.7113, 0.25, 0], ["O", "4d", 0.0969, 0.5482, 0.25], ["O", "4d", 0.4355, 0.4305, 0.25]], "relaxed_in": "r²SCAN", "starting_structure": "a calculated one from the Materials Project"}, "values": {"bulk_modulus_GPa": 118, "shear_modulus_GPa": 52.8, "young_modulus_GPa": 138, "poisson_ratio": 0.31, "elastically_stable": true, "elastic_constants_GPa": {"C11": 153, "C12": 101, "C13": 91.5, "C22": 205, "C23": 57.8, "C33": 207, "C44": 83.3, "C55": 39.6, "C66": 54.7}, "density_g_per_cm3": 4.27, "hydrostatic_bulk_modulus_GPa": 118, "bulk_modulus_bounds_GPa": [118, 118], "shear_modulus_bounds_GPa": [49.1, 56.5], "universal_anisotropy_index": 0.75, "bulk_over_shear_modulus": 2.24, "young_moduli_along_x_y_z_GPa": [82.3, 138, 152], "linear_compressibilities_along_x_y_z_per_TPa": [3.27, 2.51, 2.69], "longitudinal_sound_speed_km_per_s": 6.65, "transverse_sound_speed_km_per_s": 3.52, "mean_sound_speed_km_per_s": 3.93, "debye_temperature_K": 505, "minimum_lattice_thermal_conductivity_W_per_m_K": 1.4}, "ground_state": {"method": "r²SCAN", "program": "dft", "energy_above_hull_meV_per_atom": 21, "magnetic_order": "none"}, "run_times": {"this_property": ["r²SCAN relaxation in a fixed cell for the elastic constants, 7 runs (28 atoms, 60 k-points): from 11 s (1 step) to 37 s (7 steps) on 16 vCPUs, summing to 3.1 min."]}}